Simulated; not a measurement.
{"series": "O in place of As at the dislocations of AlAs", "what_changes": "the dislocation", "about": "These values are gathered from the members' own records, and the series may have further members that aren't given here. A pair of members is compared in the methods that have both. The methods disagree on it if two put it in opposite orders, each by more than any stated margin, and it's otherwise too close to tell if one is within that margin. Signs are counted likewise. A percentage is null where the mean size is within the margin. Agreement between methods doesn't show that they're right.", "quantities": [{"quantity": "the binding energy at the best place found, with the Fermi level at mid-gap unless a note says otherwise, in eV (positive for attraction)", "methods_and_checks": ["Plane-wave PAW DFT, on periodic arrays of dislocations 1 to 4 nm apart. r²SCAN relaxed the structures, and the other methods are single points. This kind of calculation missed its small check against measurements. In Si, r²SCAN binds neutral O 44% and neutral B 90% more strongly than measured, and neutral Au 53% more weakly, though measurements average over sites. A weaker check of sites, mostly against images of nitride alloys, passed with 9 of 10: in eight cases in GaN, AlN and diamond (four from one experiment) r²SCAN puts the solute on the observed side of the core, as its size alone would, and in GaN it picks the dislocation that gathers more Al, but not the one that gathers more Mg. Binding energies in other hosts, and the charge levels, are unchecked."], "members": [{"member": "90° Shockley partial (Al core; double period)", "note": "Its charge is +1 at the core and +1 in the perfect crystal. Its record lists doubts.", "r²SCAN": 1.47, "HSE06": 1.49, "dielectric-dependent r²SCAN hybrid": 1.52}, {"member": "90° Shockley partial (As core; double period)", "note": "Its charge is −1 at the core and +1 in the perfect crystal. Its record lists doubts.", "r²SCAN": 2.68, "HSE06": 2.43, "dielectric-dependent r²SCAN hybrid": 2.64}, {"member": "30° Shockley partial (Al core)", "note": "Its charge is +1 at the core and +1 in the perfect crystal. Its record lists doubts.", "r²SCAN": 1.11, "HSE06": 1.11, "dielectric-dependent r²SCAN hybrid": 1.13}, {"member": "30° Shockley partial (As core)", "note": "Its charge is −1 at the core and +1 in the perfect crystal. Its record lists doubts.", "r²SCAN": 2.27, "HSE06": 2.02, "dielectric-dependent r²SCAN hybrid": 2.22}, {"member": "perfect 60° dislocation (Al core)", "note": "Its charge is −1 at the core and +1 in the perfect crystal. Its record lists doubts.", "r²SCAN": 2.03, "HSE06": 1.85, "dielectric-dependent r²SCAN hybrid": 1.93}, {"member": "perfect 60° dislocation (As core)", "note": "Its charge is +1 at the core and +1 in the perfect crystal. Its record lists doubts.", "r²SCAN": 2.58, "HSE06": 2.56, "dielectric-dependent r²SCAN hybrid": 2.65}], "agreement": {"margin": 0.03, "all methods": {"on_each_member's_sign": {"agree": 6, "disagree": 0}, "on_each_pair's_order": {"agree": 14, "disagree": 1}}, "HSE06 against r²SCAN": {"on_each_member's_sign": {"agree": 6, "disagree": 0}, "on_each_pair's_order": {"agree": 14, "disagree": 1}, "mean_difference": -0.113, "mean_absolute_difference_as_percent_of_the_mean_size": 5.9, "mean_absolute_difference_in_changes_between_members_as_percent_of_their_mean_size": 19.8}, "dielectric-dependent r²SCAN hybrid against r²SCAN": {"on_each_member's_sign": {"agree": 6, "disagree": 0}, "on_each_pair's_order": {"agree": 14, "disagree": 0, "too_close_to_tell": 1}, "mean_difference": -0.00833, "mean_absolute_difference_as_percent_of_the_mean_size": 2.7, "mean_absolute_difference_in_changes_between_members_as_percent_of_their_mean_size": 10.6}}}]}